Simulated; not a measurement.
{"formula": "Ba2CuAl7", "space_group": "P-4m2", "property": "Bader charges", "method": {"name": "r²SCAN, with Bader's analysis of the density", "program": "our DFT code", "known_error": "In our tests on over 100 crystals, our DFT code's and VASP's mean charges of an element differed by 0.01 e in the median, and by about 0.3 e at most, in perchlorates, where our DFT code's match a calculation with all the electrons."}, "notes": ["Sites are numbered by element in the order of the structure's list, and are given only where an element's atoms differ by 0.05 e or more.", "A Bader charge is not an oxidation state: in a salt it's usually smaller, and in an alloy it also counts how the atoms share the space.", "Our own script averages the atoms' charges, and gives any maximum of the density on a bond between two like atoms of a non-metal or metalloid to those atoms.", "Electrons between the atoms, as in an electride, count as an atom's unless the density has a maximum there."], "values": {"mean_charges_e": {"Ba": 1.14, "Cu": -0.86, "Al": -0.2}, "charges_of_unlike_sites_e": {"Al1": -0.01, "Al2": -0.16, "Al3": -0.16, "Al4": -0.48, "Al5": -0.06}, "mean_basin_volumes_Å3": {"Ba": 26.5, "Cu": 22.3, "Al": 22.1}}, "structure": {"cell": {"a": 4.51, "c": 11.29}, "sites": [["Ba", "2g", 0, 0.5, 0.2468], ["Cu", "1a", 0, 0, 0], ["Al", "1b", 0.5, 0.5, 0], ["Al", "1c", 0.5, 0.5, 0.5], ["Al", "1d", 0, 0, 0.5], ["Al", "2g", 0, 0.5, 0.6349], ["Al", "2g", 0, 0.5, 0.8797]], "relaxed_in": "r²SCAN", "starting_structure": "a calculated one from the Alexandria database"}, "ground_state": {"method": "r²SCAN", "program": "our DFT code", "energy_above_hull_meV_per_atom": 61, "magnetic_order": "none"}, "run_times": {"this_property": ["Our DFT code, r²SCAN single point with Bader charges (10 atoms, 384 k-points): 21 s on 4 vCPUs (AMD EPYC)."]}}